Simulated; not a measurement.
{"formula": "MgNi2Cu", "space_group": "I4/mmm", "property": "Bader charges", "method": {"name": "r²SCAN, with Bader's analysis of the density", "program": "our DFT code", "known_error": "In our tests on over 100 crystals, our DFT code's and VASP's mean charges of an element differed by 0.01 e in the median, and by about 0.3 e at most, in perchlorates, where our DFT code's match a calculation with all the electrons."}, "notes": ["A Bader charge is not an oxidation state: in a salt it's usually smaller, and in an alloy it also counts how the atoms share the space.", "Our own script averages the atoms' charges, and gives any maximum of the density on a bond between two like atoms of a non-metal or metalloid to those atoms.", "Electrons between the atoms, as in an electride, count as an atom's unless the density has a maximum there."], "structure": {"cell": {"a": 3.705, "c": 7.014}, "sites": [["Mg", "2a", 0, 0, 0], ["Ni", "4d", 0, 0.5, 0.25], ["Cu", "2b", 0, 0, 0.5]], "relaxed_in": "r²SCAN", "starting_structure": "a calculated one from the Alexandria database"}, "values": {"mean_charges_e": {"Mg": 1.58, "Ni": -0.59, "Cu": -0.4}, "mean_basin_volumes_Å3": {"Mg": 4.9, "Ni": 14.7, "Cu": 13.8}}, "ground_state": {"method": "r²SCAN", "program": "our DFT code", "energy_above_hull_meV_per_atom": 122, "magnetic_order": "none"}, "run_times": {"this_property": ["Our DFT code, r²SCAN single point with Bader charges (4 atoms, 4,500 k-points): 35 s on 4 vCPUs (Intel Xeon)."]}}